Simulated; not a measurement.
{"formula": "BaCr10S16", "space_group": "P-1", "property": "surface energy and band edges", "of": {"face": "(0 1 -1)", "terminations": ["2 S, with Cr2S2 at 0.34 Å beneath it as cut", "Ba, with 2 S at 0.72 Å beneath it as cut"]}, "method": {"name": "r²SCAN on a slab", "program": "dft"}, "notes": ["The slab's two sides differ, so its energy and stress are their means, and any pair of numbers is in the order of the terminations.", "The slab is bare and stoichiometric. A learned potential (PET-OMat) chose its cut.", "The remaining notes are on the crystal's structure and ground state.", "r²SCAN can choose the wrong magnetic order, or give one to a crystal that really has none."], "caution": "Some of these results are doubtful; see the notes after them.", "values": {"mean_surface_energy_J_per_m2": null, "ionisation_energy_eV": null, "electron_affinity_eV": null}, "structure": {"cell": {"a": 6.909, "b": 9.1, "c": 9.274, "alpha": 71.96, "beta": 68.11, "gamma": 79.05}, "sites": [["Ba", "1a", 0, 0, 0], ["Cr", "1b", 0, 0, 0.5], ["Cr", "1f", 0.5, 0, 0.5], ["Cr", "2i", 0.1604, 0.3161, 0.5208], ["Cr", "2i", 0.1836, 0.5863, 0.8383], ["Cr", "2i", 0.3161, 0.4087, 0.1622], ["Cr", "2i", 0.3405, 0.6829, 0.4775], ["S", "2i", 0.0406, 0.5226, 0.6581], ["S", "2i", 0.1297, 0.8296, 0.325], ["S", "2i", 0.1585, 0.335, 0.0121], ["S", "2i", 0.2104, 0.8479, 0.6554], ["S", "2i", 0.2892, 0.1521, 0.3458], ["S", "2i", 0.338, 0.662, 0.9891], ["S", "2i", 0.3692, 0.1705, 0.675], ["S", "2i", 0.46, 0.4778, 0.3417]], "relaxed_in": "r²SCAN", "starting_structure": "a calculated one from the Materials Project", "slab": {"atoms": 81, "thickness_A": 16.0, "surface_cell": {"a": 6.91, "b": 14.04, "gamma": 83.0}}}, "ground_state": {"method": "r²SCAN", "program": "dft", "energy_above_hull_meV_per_atom": 0, "magnetic_order": "ferrimagnetic"}, "notes_on_the_results": {"notes": ["As cut, the slab has an electric field inside, from a polar cut or from charge that passes between its sides, and it wasn't relaxed. Another termination of this face needn't have one. Such a field tilts a slab's levels, and makes its energy depend on its thickness. So its figures are unreliable, and none is given as a value.", "The cut breaks 12.5 Cr–S (2.42 to 2.51 Å), 5.2 Ba–S (3.29 to 3.57 Å) and 4.2 Cr–Cr (2.98 to 3.00 Å) bonds per nm², for the two new faces together.", "The remaining notes are on the crystal's structure and ground state.", "Its opposed Cr moments are equal, as in an antiferromagnet, and it counts as ferrimagnetic only because no symmetry relates their sites.", "In its magnetic order, a distortion shifts atoms by up to 0.06 Å, which is averaged out in the structure that is given.", "Without a U, the gap in r²SCAN of a compound with moments on an open d shell can be several times too narrow."], "on_the_method": {"known_error": "None applies, since it gives no value."}}, "run_times": {"this_property": ["The learned potential PET-OMat, first guess at the structure, which DFT may not use (27 atoms): 10 s on 4 vCPUs (AMD EPYC).", "The learned potential PET-OMat, screening and relaxations of candidate slabs, 7 runs: from 10 s (at most 96 atoms) to 3.3 min (at most 200 atoms, 1 face) on 16 vCPUs, summing to 12 min.", "r²SCAN single point, 26 runs (spin-polarised): from 20 s (27 atoms, 3×3×3 k-mesh) to 13 min (27 atoms, 480 k-points) on 16 vCPUs, summing to 91 min.", "r²SCAN single point, 2 runs (243 atoms, 3 k-points, spin-polarised, cell with vacuum): 7.2 to 7.3 min each on 32 vCPUs (AMD EPYC).", "r²SCAN single point, out of memory, 2 runs (243 atoms, 16 k-points, spin-polarised, cell with vacuum): 24 to 25 s each on 16 vCPUs (AMD EPYC).", "r²SCAN relaxation in a fixed cell, 2 runs (spin-polarised, cell with vacuum, 5 steps): 62 s (54 atoms, 6 k-points) and 3.2 min (81 atoms, 12 k-points) on 16 vCPUs (AMD EPYC).", "r²SCAN single point with band energies, 2 runs (spin-polarised): 18 s (27 atoms, 18 k-points, bands at 1 k-point) and 4.9 min (81 atoms, 20 k-points, bands at 17 k-points, cell with vacuum) on 16 vCPUs (AMD EPYC).", "HSE06 single point with band energies (27 atoms, 18 k-points, bands at 5 k-points, spin-polarised): 71 s on 32 vCPUs (AMD EPYC).", "HSE06 single point (54 atoms, 6 k-points, spin-polarised, cell with vacuum): 7.2 min on 16 vCPUs (AMD EPYC).", "Together these used 40 vCPU-hours.", "These runs were for 9 cuts of its faces together."]}}